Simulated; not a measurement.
{"step": "MoO(OH)Br2* → MoO2Br2* + H*", "face": "Mo(110)", "about": "Part of a network of reactions for the thermal atomic layer deposition of Mo on itself. The slab was cut from the crystal at rev-vdW-DF2's lattice (a = 3.149 Å), and is 6.7 Å thick, with its lowest 50% of atoms held. In rev-vdW-DF2's tests of this slab with Cl, CO and an adatom, a finer k-mesh than the energies' moved an energy of adsorption by up to 0.03 eV (1.5%), a wider cell (where the site was the same) by 0.02 eV (0.8%), and more held layers by 0.02 eV (0.9%), where the percentages are of those energies' mean size. ", "method": "Plane-wave PAW DFT in our DFT code. rev-vdW-DF2 made the structures and vibrations, from starts that learned potentials proposed, and r²SCAN+rVV10, optB88-vdW and RPBE are single points on those structures. optB88-vdW is close kin to rev-vdW-DF2, so their agreement shows little, and RPBE has no dispersion, so it binds large fragments too weakly. A star marks what is adsorbed. Each fragment is alone in its cell on a clean face, where a film that grows is crowded and rough. Energies are electronic, with no zero-point energy unless they say so. The slab is Mo64, with its lowest 32 atoms held, in a cell of 1.12 nm² by 22.5 Å, with a dipole correction. Its k-mesh is 2×2 shifted for structures and 3×3 for energies, which are extrapolated from a Gaussian smearing of 0.2 eV. Each energy had a search for lower electronic states. rev-vdW-DF2's also tested for a magnet, and the other methods have spin only where it found one. Wavenumbers are with the slab held still, so by the reduced mass the stretch of a bond to one of its atoms is too low, by up to about half where that atom is much the lighter. Reactants and products are each at their lowest found, and apart, from runs that aren't among those timed here. For a metal complex that any cycle doses, a whole silane, H2, O2, O3 and N2O, that is only among the forms in which it lands from the gas. Atoms count as bonded within 1.22 times the sum of their covalent radii plus 0.1 Å, and hollows of different stacking aren't told apart.", "search": "The learned potential PET-MAD began 18 scans and 40 guesses with the bonds half made, and refined the lowest, which it also tried at 24 other places. Another learned potential climbed from 32 copies of the lowest tops. DFT tried 3 of the lowest paths, and a lower one may exist. Moves between sites and conformers are taken to be faster than the step. One calculator jumped between all these structures, which is the likely cause of any warning on its trajectory's energy.", "known_errors": ["Against 15 barriers of small molecules on Ru, Rh, Ir and NiAl, derived from measurements (three are those of functionals that match molecular beams, one of them RPBE), the mean absolute error was 0.41 eV (46% of the mean size) in rev-vdW-DF2, 0.50 (55%) in r²SCAN+rVV10, 0.35 (39%) in optB88-vdW and 0.16 (18%) in RPBE. On average rev-vdW-DF2 put the 7 from the gas 0.56 eV (77%) too low, the 5 splittings on the surface 0.29 eV (31%) too low and the 3 recombinations 0.28 eV (22%) too high. In rev-vdW-DF2, 29 differences between them of over 0.2 eV (0.87 on average) were 58% off, and 86% had the right sign. So rev-vdW-DF2 missed our pass mark (0.2 eV and 25%, with differences under 50% off and 85% right in sign). RPBE met it. Trends between faces are barely tested. No measured case had a halogen, a precursor or a large ligand, or was on Mo or a silicide.", "In all 26 whole reactions that were checked against tabulated enthalpies (of metal halides, carbonyls and RuO₄), all four methods put the way from the gaseous precursor to the film too far uphill, by a mean 1.6 to 1.9 eV a molecule (47% to 57% of the mean size). Their spread doesn't show this error, and how it's shared among the steps is unknown.", "A random 162 steps were searched again on PET-MAD alone, about three times as hard and from another seed. In rev-vdW-DF2 its top was over 0.1 eV lower (about 14% of a typical barrier) in 24, and that much higher in 11. Only 10 of the lower ones were converged saddles that lead to the products, and those were at most 0.5 eV lower.", "As a test of the program alone, VASP made r²SCAN+rVV10 single points on the same structures for 1099 steps of smaller fragments without spin. Its barriers differed from our DFT code's by a mean 0.004 eV (0.6% of their mean size), and by at most 0.03."], "outcome": "The top is a saddle that was converged on DFT's forces, with a negative curvature along its mode. DFT relaxations from its two sides gave the structures before and after it. Those could stop at 0.05 eV/Å, so either may be a shelf and no true minimum.", "top_above_the_reactants_eV": {"rev-vdW-DF2": 0.49, "r²SCAN+rVV10": 0.53, "optB88-vdW": 0.55, "RPBE": 0.49, "range": "0.06 eV, 12% of their mean size (0.06 eV without RPBE)"}, "reaction_energy_eV": {"rev-vdW-DF2": -1.05, "r²SCAN+rVV10": -1.09, "optB88-vdW": -1.03, "RPBE": -1.04, "range": "0.06 eV, 6% of their mean size (0.06 eV without RPBE)", "signs": "agree"}, "rates": {"about": "By transition-state theory, at kT/h over the highest in free energy of the top and the two sides, with no tunnelling, diffusion or count of equivalent paths. Where two fragments meet, a constant is per site, and is to be multiplied by both coverages. The adsorbate's atoms vibrate harmonically on a rigid slab, with imaginary modes and those under 50 cm⁻¹ raised to that, which understates the entropy of what is loosely bound.", "°C": [200, 300, 400], "forward": {"rev-vdW-DF2_zero_point_change_to_the_top_eV": -0.18, "rev-vdW-DF2_prefactor_over_the_top_at_300_°C_per_s": "7.5e+12", "log10_rate_constant_per_s": {"rev-vdW-DF2": [9.5, 10.2, 10.6], "r²SCAN+rVV10": [9.1, 9.8, 10.3], "optB88-vdW": [8.9, 9.6, 10.1], "RPBE": [9.5, 10.1, 10.6], "range": [0.6, 0.6, 0.5], "range_without_RPBE": [0.6, 0.6, 0.5]}}, "backward": {"rev-vdW-DF2_zero_point_change_to_the_top_eV": -0.06, "rev-vdW-DF2_prefactor_over_the_top_at_300_°C_per_s": "1.3e+13", "log10_rate_constant_per_s": {"rev-vdW-DF2": [-2.7, 0.1, 2.1], "r²SCAN+rVV10": [-3.5, -0.5, 1.6], "optB88-vdW": [-3.1, -0.2, 1.8], "RPBE": [-2.6, 0.2, 2.2], "range": [0.9, 0.7, 0.6], "range_without_RPBE": [0.8, 0.6, 0.5]}}}, "in_rev-vdW-DF2": {"apart": {"MoO(OH)Br2*": "Mo to 4 Mo; Br to 2 Mo; Br to 3 Mo; O to 2 Mo; O to 3 Mo", "MoO2Br2*": "Mo to 4 Mo; Br to 3 Mo; Br to 2 Mo; O to 2 Mo; O to 3 Mo", "H*": "H to 3 Mo"}, "along_the_path": {"before": {"eV_against_the_top_on_the_structures_mesh": -0.46, "parting_O4–H5_Å": 0.97, "bonded": "Mo to 4 Mo; Br to 2 Mo; Br to 3 Mo; O to 2 Mo; O to 3 Mo"}, "top": {"eV_against_the_top_on_the_structures_mesh": 0.0, "parting_O4–H5_Å": 1.21, "bonded": "Mo to 4 Mo; Br to 2 Mo; Br to 3 Mo; O to 2 Mo; H to 1 Mo; O to 3 Mo"}, "after": {"eV_against_the_top_on_the_structures_mesh": -1.55, "parting_O4–H5_Å": 3.35, "bonded": "Mo to 4 Mo; Br to 2 Mo; Br to 3 Mo; O to 2 Mo; H to 3 Mo; O to 3 Mo"}}, "at_the_top": {"bonds_to_the_slab_Å": {"Mo1–Mo(s)": [2.45, 2.62, 2.65, 3.21], "Br2–Mo(s)": [2.76, 2.82], "Br3–Mo(s)": [2.79, 2.8, 2.84], "O4–Mo(s)": [2.17, 2.26], "H5–Mo(s)": [2.03], "O6–Mo(s)": [2.1, 2.15, 2.16]}, "own_bonds_Å": {"Mo1–Br2": 2.68, "Mo1–Br3": 2.78, "Mo1–O4": 2.07, "O4–H5": 1.21, "Mo1–O6": 2.16}, "bader_charge_e": -2.17, "bader_charges_e": {"Mo1": 0.84, "Br2": -0.51, "Br3": -0.52, "O4": -1.08, "H5": 0.2, "O6": -1.1}, "work_function_eV": {"clean": 4.84, "with_it": 4.49}, "d_band_centre_of_the_bonded_atoms_when_clean_eV": -0.21, "largest_move_of_a_slab_atom_Å": 0.13, "wavenumbers_cm-1": "1307i 45 69 77 95 118 123 155 186 223 260 329 345 365 447 462 642 1224", "structure_Å": "Mo1 0.00 0.00 1.90; Br2 0.06 2.61 2.49; Br3 2.74 -0.23 2.30; O4 -2.06 -0.12 1.78; H5 -3.16 0.32 1.59; O6 -0.02 -2.11 1.43; Mo(s) -1.38 -1.27 0.07; Mo(s) -2.27 1.31 0.06; Mo(s) 1.43 -1.29 0.07; Mo(s) 0.55 1.42 -0.02; Mo(s) -0.43 3.90 0.09; Mo(s) 4.12 -1.29 0.06; Mo(s) 3.27 1.32 0.03; Mo(s) -0.37 -3.78 0.11"}}, "run_times": ["a search for a fragment's poses with the learned potential PET-MAD (70 atoms): 348 s on 16 vCPUs (AMD EPYC).", "a search for a step's saddles with the learned potential PET-MAD (70 atoms): 554 s on 16 vCPUs (AMD EPYC).", "rev-vdW-DF2 search for a saddle and its ends in our DFT code, with the learned potential PET-MAD choosing the steps (70 atoms): 1,024 s on 16 vCPUs (AMD EPYC).", "rev-vdW-DF2 relaxation of a slab in our DFT code (64 atoms): 29 s on 16 vCPUs (AMD EPYC).", "rev-vdW-DF2 single point on a slab in our DFT code, with a search for lower electronic states, 3 runs (64 to 70 atoms): 19 to 349 s each on 16 vCPUs (AMD EPYC).", "r²SCAN+rVV10 single point on a slab in our DFT code, with a search for lower electronic states, 2 runs (64 to 70 atoms): 123 to 151 s each on 16 vCPUs (AMD EPYC).", "optB88-vdW single point on a slab in our DFT code, with a search for lower electronic states, 2 runs (64 to 70 atoms): 37 to 53 s each on 16 vCPUs (AMD EPYC).", "RPBE single point on a slab in our DFT code, with a search for lower electronic states, 2 runs (64 to 70 atoms): 32 to 43 s each on 16 vCPUs (AMD EPYC).", "searches for saddles and their ends with a learned potential, and not DFT (70 atoms): 12 s on one shared H100.", "rev-vdW-DF2 force constants of an adsorbate by finite differences in our DFT code (70 atoms): 732 s on 16 vCPUs (AMD EPYC)."]}